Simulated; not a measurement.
{"formula": "FeTa2S6", "space_group": "Cm", "property": "Pockels effect", "method": {"name": "r²SCAN perturbation theory for χ⁽²⁾, the Raman tensors and the Born charges, and r²SCAN+rVV10 finite displacements for the vibrations at Γ, in a clamped cell at 0 K and at low optical frequency", "program": "The DFT code, with our own scripts for combining those by Veithen, Gonze and Ghosez's formula", "known_error": "In our tests on three crystals whose gaps in r²SCAN are under 1.5 eV, CdSe's r was 0.9 times the measured one, GaAs's 1.4 times, and CuCl's had the wrong sign."}, "notes": ["r is in Voigt's notation, with x along a, y along b and z normal to both. Symmetry gives the entries that aren't listed, and all change sign in the inverted crystal.", "Each largest value is over all polarisations of the light and directions of the field. The field's sense, which isn't given, is the one that makes r positive, and its parts' signs follow that.", "A field E changes the refractive index n by −n³rE/2.", "The electrons' and the ions' parts are given for the six largest entries only.", "The values leave out spin–orbit coupling.", "The remaining notes are on the crystal's structure and ground state.", "The gap in r²SCAN+rVV10 is typically 20 to 30% too narrow, by our tests."], "values": {"largest_r_pm_per_V": 1.82, "largest_n3r_pm_per_V": 100, "largest_n3r_over_the_permittivity_along_the_field_pm_per_V": 5.96, "of_the_largest_r": {"light_polarised": "along b", "field": "at θ = 87° from z and φ = 0° from x", "electrons_part_pm_per_V": 1.45, "ions_part_pm_per_V": 0.36, "clamped_permittivity_along_the_field": 18.2, "vibrations_that_give_most": [{"frequency_cm-1": 334, "part_pm_per_V": 0.28, "kinetic_energy": "74% on S and 20% on Fe"}, {"frequency_cm-1": 152, "part_pm_per_V": 0.09, "kinetic_energy": "86% on Ta and 11% on S"}, {"frequency_cm-1": 181, "part_pm_per_V": 0.08, "kinetic_energy": "43% on Fe, 33% on S and 24% on Ta"}]}, "of_the_largest_n3r_over_the_permittivity": {"light_polarised": "along b", "field": "at θ = 43° from z and φ = 0° from x", "refractive_index": 3.806, "r_pm_per_V": 1.29, "electrons_part_pm_per_V": 1.04, "ions_part_pm_per_V": 0.25, "clamped_permittivity_along_the_field": 12.0, "vibrations_that_give_most": [{"frequency_cm-1": 334, "part_pm_per_V": 0.19, "kinetic_energy": "74% on S and 20% on Fe"}, {"frequency_cm-1": 343, "part_pm_per_V": -0.06, "kinetic_energy": "64% on S, 24% on Fe and 11% on Ta"}]}, "r_pm_per_V": {"r21": -1.81, "r62": -1.81, "r11": 1.79, "r31": 0.75, "r33": -0.62, "r53": 0.29, "r42": -0.15, "r51": 0.1, "r23": -0.08, "r13": 0.02}, "electrons_parts_pm_per_V": {"r21": -1.45, "r62": -1.45, "r11": 1.45, "r31": 0.66, "r33": -0.58, "r53": 0.28}, "ions_parts_pm_per_V": {"r21": -0.36, "r62": -0.36, "r11": 0.33, "r31": 0.09, "r33": -0.05, "r53": 0.01}, "refractive_indices_for_light_polarised": {"along z": 2.497, "along b": 3.806, "along a": 3.81}}, "structure": {"cell": {"a": 5.59, "b": 9.678, "c": 6.384, "beta": 106.78}, "sites": [["Fe", "2a", 0, 0, 0], ["Ta", "4b", -0.0003, 0.3333, 0.0004], ["S", "2a", 0.6031, 0, 0.7535], ["S", "2a", 0.7646, 0, 0.2456], ["S", "4b", 0.0765, 0.1582, 0.754], ["S", "4b", 0.2392, 0.1582, 0.2468]], "relaxed_in": "r²SCAN+rVV10", "starting_structure": "a calculated one, made by putting other elements into a structure from the Materials Project or the Crystallography Open Database and relaxing it with the learned potential PET-OMat"}, "ground_state": {"method": "r²SCAN+rVV10", "program": "dft", "energy_above_hull_meV_per_atom": 42, "magnetic_order": "none"}, "notes_on_the_results": {"notes": ["The electrons' response keeps r²SCAN's own gap, which is about 1.4 eV on its k-mesh, though a mesh can miss the band edges. The cell is clamped, as above its acoustic resonances, so the part that a piezoelectric strain adds is left out.", "The product n³r is largest for about the same light and field as r."]}, "run_times": {"this_property": ["r²SCAN DFPT Raman tensors and χ⁽²⁾ with their ground state (9 atoms, 4×4×4 k-mesh, 180-point k-mesh for the density and further k-points of its own for the field's response): 8.3 min on 16 vCPUs (Intel Xeon).", "r²SCAN+rVV10 finite-difference Γ-point phonons with their ground state (9 atoms, 180 k-points): 87 s on 16 vCPUs (AMD EPYC).", "r²SCAN DFPT permittivity and Born charges with their ground state (9 atoms, 180 k-points, further k-points of its own for the field's response): 31 s on 16 vCPUs (AMD EPYC).", "Together these used 2.7 vCPU-hours."]}}